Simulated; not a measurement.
{"material": "amorphous SiO₂/largely crystalline HfO₂ with an oxide layer of 50% Ba and 50% Nd", "family": "dipole layers between amorphous silica and largely crystalline hafnia", "design": {"dopant": "Ba", "codopant": "Nd", "share": 50}, "added_cations_1e14_per_cm2": {"Ba": 3.63, "Nd": 3.63}, "method": "Learned potentials made this structure. NEP89 quenched the two films, and PET-MAD relaxed them, and then, with every mass set to 25 u, melted the middle of the stack at 5000 K, held it at 3200 K for 4.5 ps, cooled it to 1400 K in 9 ps and then to 100 K, and relaxed it. r²SCAN in our DFT code at 500 eV (PAW, Γ point, dipole correction) then relaxed it for up to 12 steps, towards 0.12 eV/Å. Atoms tagged 0 stayed where the potentials put them, and those tagged 2 moved as one body. The undoped stacks' and crystalline oxides' values were calculated beforehand in our DFT code, with the same PAW files. A threshold shift is the vacuum step of a blank, which is the same stack with a layer of HfO₂, less this stack's. The learned potential is poor for open 4f shells, so it melted La in place of Nd, and only the DFT relaxation tells the two apart. There Nd is trivalent, with its 4f electrons held in the core, so their levels are left out of the gap.", "check_against_measurements": "This method missed its check: for six elements, differences between mean shifts were 0.32 V off, where 0.25 was allowed and predicting no change gives 0.44. That supports a large change's direction, and not its size. The other quantities are unchecked. No measured shift was compared for Ba. No measured shift was compared for Nd.", "limits": "There is no silicon channel, gate metal or fixed charge, and the layer was put at the interface by hand. The potentials have no explicit long-range electrostatics. PET-MAD's energies favour large dipoles more than r²SCAN's do, so it probably exaggerates differences between layers. The slab's free faces can set its gap. The melt's height is fixed by an assumed volume for each oxide, which the added thickness mostly repeats.", "note": "This is one small glass. Its step scatters from glass to glass by 0.6 to 1.2 V, depending on the layer, so only the mean of many is a prediction. A state's shares are as our DFT code divides it among the atoms, and another division would give other shares.", "caution": "Some of these results are doubtful; see the notes after them.", "zero_of_the_shifts": "The blank only adds HfO₂ to HfO₂, which should shift nothing, yet its vacuum step lies 0.26 ± 0.05 V from that of the stack with no layer, for an unknown cause. So the zero of these shifts is unsure by about that much, and those from the blank were mostly more negative than the measured ones.", "threshold_shift_of_all_cells_V": {"mean": -1.04, "standard_error": 0.076, "cells": 128, "mean_from_the_stack_with_no_layer": -0.775}, "r2SCAN": {"vacuum_step_hafnia_less_silica_eV": -0.399, "slab_gap_eV": 3.974, "highest_filled_state_shares": {"Si": 0.0, "O": 0.93, "Hf": 0.02, "Ba": 0.02, "Nd": 0.03}, "lowest_empty_state_shares": {"Si": 0.08, "O": 0.61, "Hf": 0.18, "Ba": 0.1, "Nd": 0.03}, "threshold_shift_V": -1.385, "largest_force_left_eV_per_angstrom": 0.107, "dopants": {"Ba": {"effective_coordination_number": 5.58, "oxygen_bond_angstrom": 2.748, "share_of_its_oxygens_on_Si": 0.62, "share_of_its_oxygens_on_Hf": 0.48}, "Nd": {"effective_coordination_number": 5.4, "oxygen_bond_angstrom": 2.362, "share_of_its_oxygens_on_Si": 0.28, "share_of_its_oxygens_on_Hf": 0.72}}, "Si_O_Si_bridges": 43, "oxygens_on_one_Si": 10, "O_O_bonds": 0}, "structure_from_the_learned_potentials": {"cell_angstrom": [10.5, 10.5, 30.0], "elements": "Si Si Si O O Si O Si O O O O O Si O Si O Si O O O Si O O Si O O O O O Si Si Si O Si Si O Si O O O O Si O Si O O O O O Si Si O O O Si Si O O O Si O O Si O O O O O O O O O O Hf O Hf Hf Hf O O Hf O O O O O O Hf Hf O Hf Hf O O Hf Hf O O Hf Hf Hf O O O Hf O Hf O Hf Hf O O O O O Hf O O Hf O O O O O O O O O O Hf O O O O O Hf O O Hf O O O Hf O Ba Nd Nd Nd O O O O O O Nd Ba O Ba Ba O O", "tags": "011111111000010101011101111100100011001111100111110000000001000010010111211122221121122112212122121221212111221211121122111121211211222121222221111111111111111111", "positions_angstrom": [[6.223, 4.49, 6.737], [6.135, 4.151, 9.832], [8.422, 2.454, 10.738], [4.626, 3.896, 10.303], [9.297, 6.396, 12.799], [1.746, 4.536, 11.23], [1.085, 4.785, 9.753], [10.212, 5.294, 13.642], [0.666, 4.484, 12.461], [4.187, 0.811, 6.086], [7.568, 8.087, 6.188], [6.368, 3.982, 8.265], [7.666, 4.291, 5.989], [3.536, 7.086, 11.43], [9.73, 7.758, 7.669], [4.077, 2.719, 11.321], [4.166, 2.169, 8.28], [7.007, 9.575, 12.523], [9.373, 4.705, 7.923], [8.747, 1.854, 12.154], [3.508, 0.115, 13.55], [2.5, 9.434, 13.004], [4.89, 8.663, 6.541], [1.225, 9.321, 13.945], [9.069, 7.692, 11.91], [6.722, 5.601, 10.081], [7.804, 7.623, 10.9], [6.845, 10.136, 10.994], [3.679, 10.112, 8.38], [10.27, 10.38, 7.397], [7.425, 0.052, 9.523], [9.988, 9.17, 8.411], [6.169, 7.696, 6.997], [6.127, 0.39, 8.562], [6.469, 7.161, 10.098], [3.337, 0.737, 15.146], [9.416, 6.224, 5.64], [9.2, 7.764, 6.134], [9.581, 3.442, 10.225], [2.426, 3.034, 11.288], [3.32, 8.005, 12.784], [10.45, 8.023, 11.136], [1.312, 8.644, 10.524], [8.571, 9.499, 9.088], [10.389, 3.931, 8.936], [6.108, 8.367, 13.017], [8.287, 1.402, 9.537], [6.988, 3.207, 10.839], [2.489, 7.585, 10.324], [8.646, 9.043, 12.781], [9.216, 4.729, 6.293], [3.746, 9.859, 6.76], [6.428, 7.874, 8.62], [5.076, 3.48, 6.131], [2.205, 9.547, 6.219], [0.645, 10.102, 6.064], [0.906, 2.618, 6.394], [0.977, 9.071, 9.031], [0.717, 1.18, 5.592], [5.006, 7.281, 10.818], [3.995, 2.358, 6.66], [5.842, 6.102, 6.699], [2.51, 2.918, 6.268], [4.596, 0.791, 9.043], [4.365, 1.231, 10.601], [0.59, 2.769, 8.014], [10.373, 3.712, 5.717], [1.884, 9.832, 11.503], [10.183, 8.895, 5.368], [4.502, 2.985, 19.858], [7.009, 0.155, 13.713], [4.527, 1.595, 15.888], [9.769, 4.61, 22.81], [2.502, 2.64, 18.268], [4.404, 2.523, 17.761], [4.666, 4.24, 16.913], [1.02, 0.475, 23.102], [6.269, 8.383, 24.199], [2.765, 3.136, 24.202], [6.269, 9.857, 22.81], [2.766, 5.663, 18.738], [6.256, 2.097, 20.517], [6.268, 1.884, 22.617], [0.961, 0.734, 20.993], [0.711, 9.866, 17.431], [4.517, 1.84, 24.575], [1.019, 1.845, 24.575], [4.371, 8.435, 21.01], [4.558, 9.666, 19.542], [9.768, 3.138, 24.202], [2.77, 9.86, 22.816], [9.944, 7.148, 20.461], [6.266, 3.135, 24.201], [4.558, 5.875, 21.014], [1.019, 7.093, 24.575], [9.772, 8.387, 24.204], [4.6, 6.223, 17.515], [2.769, 1.887, 22.616], [3.871, 7.956, 18.596], [4.518, 0.473, 23.101], [4.516, 5.721, 23.095], [8.596, 9.708, 14.95], [6.272, 7.133, 22.613], [0.118, 3.904, 17.395], [8.014, 1.84, 24.573], [0.737, 9.941, 19.375], [10.158, 6.15, 18.766], [2.694, 1.911, 20.379], [8.02, 7.09, 24.568], [1.018, 5.726, 23.099], [6.197, 7.041, 20.453], [1.015, 4.287, 24.628], [5.856, 1.094, 18.696], [8.074, 6.375, 20.927], [9.826, 1.112, 18.901], [4.517, 4.281, 24.623], [9.539, 2.173, 20.557], [9.45, 8.901, 19.64], [9.775, 1.889, 22.618], [2.769, 8.385, 24.202], [9.5, 0.899, 15.212], [7.148, 9.696, 16.27], [6.157, 6.015, 18.794], [7.941, 0.768, 20.934], [8.017, 4.282, 24.624], [6.435, 8.84, 19.478], [9.771, 9.86, 22.815], [4.551, 0.715, 21.017], [7.895, 3.213, 20.154], [6.268, 4.607, 22.81], [2.944, 6.992, 20.4], [2.103, 1.802, 15.043], [4.52, 7.088, 24.568], [2.767, 7.136, 22.615], [9.779, 7.139, 22.616], [3.431, 6.834, 15.889], [8.017, 5.722, 23.097], [2.779, 0.237, 19.216], [2.766, 4.609, 22.813], [8.018, 0.471, 23.102], [4.521, 9.53, 24.626], [8.017, 9.532, 24.627], [1.021, 9.535, 24.632], [1.052, 4.676, 18.935], [2.952, 5.577, 11.745], [0.54, 1.536, 12.926], [5.209, 8.549, 15.154], [7.904, 10.168, 18.406], [1.368, 8.083, 15.974], [1.354, 8.283, 20.255], [9.197, 4.272, 14.334], [9.482, 8.152, 15.724], [1.1, 5.856, 20.937], [0.805, 5.962, 14.615], [3.23, 9.841, 15.952], [0.499, 1.757, 16.813], [8.472, 5.854, 16.778], [6.062, 6.845, 16.261], [7.026, 2.675, 13.894], [3.078, 4.559, 14.612], [0.895, 3.175, 20.305], [4.598, 2.914, 12.806]]}, "structure_after_r2SCAN": {"cell_angstrom": [10.5, 10.5, 30.0], "elements": "Si Si Si O O Si O Si O O O O O Si O Si O Si O O O Si O O Si O O O O O Si Si Si O Si Si O Si O O O O Si O Si O O O O O Si Si O O O Si Si O O O Si O O Si O O O O O O O O O O Hf O Hf Hf Hf O O Hf O O O O O O Hf Hf O Hf Hf O O Hf Hf O O Hf Hf Hf O O O Hf O Hf O Hf Hf O O O O O Hf O O Hf O O O O O O O O O O Hf O O O O O Hf O O Hf O O O Hf O Ba Nd Nd Nd O O O O O O Nd Ba O Ba Ba O O", "tags": "011111111000010101011101111100100011001111100111110000000001000010010111211122221121122112212122121221212111221211121122111121211211222121222221111111111111111111", "positions_angstrom": [[6.223, 4.49, 6.737], [6.178, 4.139, 9.84], [8.445, 2.424, 10.738], [4.663, 3.907, 10.305], [9.322, 6.328, 12.719], [1.76, 4.498, 11.193], [1.091, 4.782, 9.726], [10.231, 5.231, 13.572], [0.688, 4.415, 12.418], [4.187, 0.811, 6.086], [7.568, 8.087, 6.188], [6.368, 3.982, 8.265], [7.666, 4.291, 5.989], [3.58, 7.022, 11.356], [9.73, 7.758, 7.669], [4.096, 2.72, 11.304], [4.166, 2.169, 8.28], [7.066, 9.527, 12.501], [9.373, 4.705, 7.923], [8.776, 1.796, 12.137], [3.651, 0.075, 13.388], [2.625, 9.403, 12.89], [4.89, 8.663, 6.541], [1.345, 9.304, 13.826], [9.136, 7.646, 11.855], [6.832, 5.566, 10.07], [7.887, 7.61, 10.826], [6.862, 10.12, 10.99], [3.679, 10.112, 8.38], [10.27, 10.38, 7.397], [7.426, 0.054, 9.52], [9.988, 9.17, 8.411], [6.169, 7.696, 6.997], [6.127, 0.39, 8.562], [6.534, 7.121, 10.077], [3.509, 0.59, 15.006], [9.416, 6.224, 5.64], [9.2, 7.764, 6.134], [9.593, 3.425, 10.222], [2.446, 3.002, 11.23], [3.398, 7.955, 12.698], [10.545, 7.961, 11.127], [1.384, 8.592, 10.481], [8.571, 9.499, 9.088], [10.389, 3.931, 8.936], [6.196, 8.286, 12.96], [8.296, 1.4, 9.51], [7.007, 3.168, 10.836], [2.561, 7.541, 10.226], [8.716, 8.996, 12.723], [9.216, 4.729, 6.293], [3.746, 9.859, 6.76], [6.428, 7.874, 8.62], [5.076, 3.48, 6.131], [2.205, 9.547, 6.219], [0.645, 10.102, 6.064], [0.906, 2.618, 6.394], [0.977, 9.071, 9.031], [0.717, 1.18, 5.592], [5.063, 7.183, 10.778], [3.995, 2.358, 6.66], [5.842, 6.102, 6.699], [2.51, 2.918, 6.268], [4.596, 0.791, 9.043], [4.392, 1.235, 10.594], [0.59, 2.769, 8.014], [10.373, 3.712, 5.717], [1.994, 9.797, 11.403], [10.183, 8.895, 5.368], [4.653, 2.744, 19.714], [7.074, 0.078, 13.709], [4.714, 1.416, 15.734], [9.914, 4.353, 22.639], [2.667, 2.343, 18.114], [4.571, 2.308, 17.632], [4.77, 4.023, 16.769], [1.165, 0.218, 22.932], [6.414, 8.126, 24.029], [2.91, 2.88, 24.032], [6.414, 9.6, 22.64], [2.905, 5.421, 18.555], [6.428, 1.877, 20.365], [6.414, 1.628, 22.447], [1.086, 0.479, 20.82], [0.981, 9.64, 17.28], [4.662, 1.583, 24.404], [1.164, 1.588, 24.405], [4.501, 8.182, 20.874], [4.711, 9.408, 19.426], [9.914, 2.882, 24.032], [2.915, 9.603, 22.646], [10.084, 6.892, 20.294], [6.411, 2.879, 24.031], [4.7, 5.618, 20.834], [1.164, 6.836, 24.405], [9.917, 8.131, 24.034], [4.742, 6.009, 17.341], [2.914, 1.63, 22.446], [4.043, 7.709, 18.456], [4.664, 0.216, 22.931], [4.662, 5.465, 22.925], [8.686, 9.59, 14.898], [6.417, 6.877, 22.442], [0.358, 3.686, 17.169], [8.16, 1.584, 24.403], [0.886, 9.668, 19.218], [10.284, 5.878, 18.618], [2.85, 1.649, 20.22], [8.165, 6.833, 24.398], [1.163, 5.47, 22.929], [6.342, 6.785, 20.283], [1.16, 4.03, 24.458], [6.07, 0.908, 18.529], [8.215, 6.121, 20.761], [9.966, 0.843, 18.716], [4.662, 4.024, 24.453], [9.71, 1.907, 20.397], [9.595, 8.625, 19.416], [9.92, 1.632, 22.448], [2.915, 8.129, 24.032], [9.608, 0.763, 15.217], [7.241, 9.45, 16.217], [6.316, 5.813, 18.595], [8.085, 0.513, 20.744], [8.162, 4.026, 24.454], [6.59, 8.605, 19.358], [9.916, 9.603, 22.645], [4.724, 0.478, 20.853], [8.078, 2.972, 20.027], [6.413, 4.35, 22.64], [3.083, 6.734, 20.24], [2.23, 1.604, 14.994], [4.665, 6.831, 24.398], [2.913, 6.88, 22.445], [9.924, 6.882, 22.446], [3.545, 6.692, 15.752], [8.163, 5.465, 22.927], [2.932, -0.033, 19.103], [2.911, 4.352, 22.643], [8.164, 0.215, 22.932], [4.666, 9.273, 24.456], [8.162, 9.275, 24.457], [1.166, 9.278, 24.462], [1.196, 4.438, 18.767], [2.954, 5.541, 11.692], [0.579, 1.453, 12.914], [5.339, 8.356, 15.085], [8.029, 9.96, 18.339], [1.523, 7.993, 15.736], [1.483, 8.021, 20.112], [9.208, 4.222, 14.263], [9.638, 8.062, 15.606], [1.247, 5.595, 20.767], [0.82, 5.915, 14.539], [3.43, 9.644, 15.733], [0.68, 1.5, 16.742], [8.629, 5.746, 16.608], [6.18, 6.552, 16.027], [7.008, 2.615, 13.894], [3.035, 4.403, 14.604], [1.034, 2.916, 20.123], [4.595, 2.913, 12.794]]}, "notes_on_the_results": {"known_limit": "Where our DFT code holds a lanthanide's 4f shell in the core, it uses pslibrary's PAW files with an added f projector. That projector was set by agreement with VASP, so a repeat in VASP isn't wholly independent. "}, "run_times": ["melt and quench of 2 cells with the learned potential PET-MAD, 64 runs (162 atoms): 2,136 to 4,537 s each on 4 vCPUs (AMD EPYC, Intel Xeon).", "r²SCAN relaxation in our DFT code, 128 runs (162 atoms): 134 to 1,223 s each on 16 vCPUs (AMD EPYC, Intel Xeon).", "HSE06 single point in our DFT code, 4 runs (162 atoms): 414 to 756 s each on 16 vCPUs (AMD EPYC, Intel Xeon)."]}